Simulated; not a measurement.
{"formula": "C17H14Cu2I2NP", "space_group": "P-1", "property": "band gap", "method": {"name": "HSE06, without phonons or spin–orbit coupling, but for the values that name the coupling", "program": "dft", "known_error": ""}, "notes": ["HSE06's band edges were sought on its k-mesh, at points where the ground state's bands lie at or near their edges, and where its own levels pointed to a narrower gap. So a place that symmetry doesn't fix is usually taken from those bands, and is only rough.", "The change that spin–orbit coupling makes to the gap is from HSE06 made self-consistent with it.", "Coordinates of k are in the reciprocal axes of the conventional cell.", "The remaining notes are on the crystal's structure and ground state.", "r²SCAN binds monovalent Cu in halides too weakly against divalent Cu and the metal, by 0.3 to 0.5 eV for each Cu atom in our tests against measurement. So it makes the real CuCl, CuBr and CuI unstable, and halides with less Cu too stable."], "caution": "The crystal's structure or ground state is in some doubt; see the notes after the results.", "values": {"band_gap_eV": 2.76, "gap_type": "indirect", "valence_top_at": "Γ", "conduction_bottom_at": "zone-boundary point k = (0, 0.5, 0.5)", "least_direct_gap_eV": 2.82, "least_direct_gap_at": "near k = (−0.1, 0.46, 0.48)", "band_gap_with_spin_orbit_eV": 2.68, "least_direct_gap_with_spin_orbit_eV": 2.74}, "structure": {"cell": {"a": 8.186, "b": 8.052, "c": 13.883, "alpha": 78.38, "beta": 87.62, "gamma": 89.36}, "sites": [["N", "2i", 0.1846, 0.2663, 0.3863], ["H", "2i", 0.022, 0.7263, 0.5247], ["H", "2i", 0.0096, 0.0259, 0.0903], ["H", "2i", 0.0978, 0.4314, 0.6032], ["H", "2i", 0.1247, 0.2821, 0.9534], ["H", "2i", 0.2023, 0.2733, 0.7793], ["H", "2i", 0.0814, 0.7249, 0.2585], ["H", "2i", 0.1192, 0.2089, 0.1933], ["H", "2i", 0.1899, 0.818, 0.0271], ["H", "2i", 0.2381, 0.5049, 0.0304], ["H", "2i", 0.3843, 0.4901, 0.6823], ["H", "2i", 0.3224, 0.5747, 0.2008], ["H", "2i", 0.4133, 0.0382, 0.8152], ["H", "2i", 0.428, 0.719, 0.934], ["H", "2i", 0.4802, 0.7879, 0.0752], ["Cu", "2i", 0.2476, 0.0429, 0.4596], ["Cu", "2i", 0.4421, 0.9383, 0.5942], ["C", "2i", 0.0095, 0.509, 0.3701], ["C", "2i", 0.0512, 0.3452, 0.4144], ["C", "2i", 0.1376, 0.0148, 0.1083], ["C", "2i", 0.1082, 0.5949, 0.293], ["C", "2i", 0.206, 0.3771, 0.9108], ["C", "2i", 0.2491, 0.3722, 0.8133], ["C", "2i", 0.1995, 0.1182, 0.1672], ["C", "2i", 0.2381, 0.8974, 0.0737], ["C", "2i", 0.2695, 0.5026, 0.9539], ["C", "2i", 0.2431, 0.5119, 0.2611], ["C", "2i", 0.2783, 0.3481, 0.3093], ["C", "2i", 0.3528, 0.4939, 0.7586], ["C", "2i", 0.3762, 0.6231, 0.8998], ["C", "2i", 0.3623, 0.1015, 0.1939], ["C", "2i", 0.4183, 0.6198, 0.8018], ["C", "2i", 0.4004, 0.8801, 0.1005], ["C", "2i", 0.4615, 0.9793, 0.1616], ["P", "2i", 0.4506, 0.2227, 0.2762], ["I", "2i", 0.1409, 0.024, 0.6451], ["I", "2i", 0.3911, 0.7624, 0.4512]], "relaxed_in": "r²SCAN+rVV10", "starting_structure": "a measured one from the Crystallography Open Database"}, "ground_state": {"method": "r²SCAN+rVV10", "program": "dft", "energy_above_hull_meV_per_atom": 182, "band_gap_eV": 1.73, "band_gap_with_spin_orbit_eV": 1.7, "magnetic_order": "none"}, "notes_on_the_results": {"notes": ["The remaining notes are on the crystal's structure and ground state.", "The crystal's relaxation moved far from the starting structure.", "Its volume ends 6% smaller than in the measured structure from which it began. The calculation leaves out thermal and zero-point expansion."]}, "run_times": {"this_property": ["HSE06 single point with band energies (74 atoms, 8 k-points, bands at 6 k-points): 1.9 min on 32 vCPUs (Intel Xeon).", "HSE06 single point with band energies (74 atoms, 4 k-points, bands at 2 k-points): 29 s on 16 vCPUs (AMD EPYC).", "HSE06+SOC single point with band energies (74 atoms, 4 k-points, bands at 2 k-points): 4.2 min on 32 vCPUs (Intel Xeon).", "Together these used 3.4 vCPU-hours."]}}